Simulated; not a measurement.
{"formula": "Ga(NH3)2Cl3", "space_group": "C2/m", "property": "band gap", "method": {"name": "HSE06, without phonons or spin–orbit coupling, but for the values that name the coupling", "program": "dft"}, "notes": ["Coordinates of k are in the reciprocal axes of the conventional cell."], "structure": {"cell": {"a": 10.892, "b": 4.943, "c": 7.371, "beta": 132.12}, "sites": [["Ga", "2a", 0, 0, 0], ["N", "4i", 0.0032, 0, 0.7318], ["H", "4i", 0.1139, 0, 0.4356], ["H", "8j", 0.0637, 0.1676, 0.7441], ["Cl", "2b", 0, 0.5, 0], ["Cl", "4i", 0.2901, 0, 0.2879]], "relaxed_in": "r²SCAN+rVV10", "starting_structure": "a calculated one, made by putting other elements into a structure from the Materials Project or the Crystallography Open Database and relaxing it with the learned potential PET-OMat"}, "values": {"band_gap_eV": 4.85, "gap_type": "indirect", "valence_top_at": "zone-boundary point k = (0.5, 0.5, −0.5)", "conduction_bottom_at": "Γ", "least_direct_gap_eV": 5.25, "least_direct_gap_at": "Γ", "band_gap_with_spin_orbit_eV": 4.85}, "ground_state": {"method": "r²SCAN+rVV10", "program": "dft", "energy_above_hull_meV_per_atom": 19, "band_gap_eV": 3.94, "magnetic_order": "none"}, "notes_on_the_results": {"notes": ["Spin–orbit coupling doesn't change the gap in r²SCAN on this structure, and so is taken not to change HSE06's."], "on_the_method": {"known_error": "In our tests on ten ionic halides to which it gave 4 to 6 eV, HSE06 was 1.1 to 2.6 eV narrower than the measured band gap."}}, "run_times": {"this_property": ["HSE06 single point with band energies (12 atoms, 45 k-points, bands at 3 k-points): 11 s on 16 vCPUs (Intel Xeon).", "r²SCAN single point, 2 runs (12 atoms): 6 s (72 k-points) and 17 s (288 k-points) on 4 vCPUs (Intel Xeon).", "r²SCAN single point with band energies, 2 runs (12 atoms, 72 k-points): 8 s (bands at 107 k-points) and 8 s (bands at 27 k-points) on 4 vCPUs (Intel Xeon).", "r²SCAN+SOC single point with band energies (12 atoms, 72 k-points, with a search for the band edges over many further k-points): 12 s on 16 vCPUs (Intel Xeon).", "Together these used 8.7 vCPU-minutes.", "Of these, the runs added for a study of the band edges with spin–orbit coupling (methods run: r²SCAN, r²SCAN+SOC) used 5.8 vCPU-minutes.", "A calculation may also rest on runs that weren't added for it."]}}